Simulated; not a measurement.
{"formula": "In5SnSb3Te", "space_group": "P1", "property": "Seebeck coefficient against doping and temperature", "of": {"carriers": "holes"}, "method": {"name": "Boltzmann equation at a constant relaxation time, on HSE06's bands with spin–orbit coupling, as our own script fitted them to its levels and r²SCAN's", "program": "The DFT code and BoltzTraP2 26.3.1", "known_error": "In our tests on five undoped semimetals at 300 K, it had the wrong sign in two, and missed the measured coefficients by 8 to 79 μV/K, while it gave another, Fe₂VAl, a false gap of about 1 eV. In later tests with the DFT code on ScAs and WSi₂, whose bands overlap by over 1 eV, it had the right signs, and missed their small coefficients by up to 7 μV/K. In our tests on 16 doped crystals with gaps under 1 eV in r²SCAN, it missed 66 measured coefficients by 20 μV/K in the median, and nine in ten by under 70."}, "notes": ["BoltzTraP2 interpolated the bands from 487 k-points that symmetry leaves distinct, and misses further points near the edges by about 5 meV.", "The undoped values hang on the gap, and the coefficient above all on the assumption that electrons and holes have the same relaxation time. At 300 K they hold only for a perfect crystal, since a real one's defects can outnumber so few carriers.", "Each mass is that of one parabolic band with as many holes and the same conductivity or Seebeck coefficient. Those are of the holes alone, and count the undoped crystal's own among them.", "The values without an axis are for grains of all orientations side by side. In so low a symmetry the axes are the conductivity's principal ones, which are found anew at each doping and temperature.", "While one sign of carrier conducts, the coefficient depends on how the relaxation time changes with energy, and not on its length. The second set of values has scattering in proportion to the density of states, which in doped crystals missed measurements by more, nearly always falling short, and sometimes had the wrong sign.", "The highest power factor is sought among the dopings of 10¹⁷ to 10²¹ per cm³ that give the coefficient the carriers' own sign, and leave the Fermi level within 0.5 eV of the gap.", "Doping only moves the Fermi level in the static crystal's bands, which is crude at 10²¹ per cm³. Phonon drag and polarons are left out, and whether the crystal can be so doped or so heated isn't calculated.", "The remaining notes are on the crystal's structure and ground state.", "Without spin–orbit coupling, a narrow gap in r²SCAN+rVV10 of a compound of Sb, Te, Hg or Tl can be too wide as well as too narrow."], "caution": "Some of these results are doubtful; see the notes after them.", "structure": {"cell": {"a": 6.549, "b": 8.034, "c": 8.017, "alpha": 80.25, "beta": 65.87, "gamma": 65.92}, "sites": [["In", "1a", 0, 0, 0], ["In", "1a", 0.1793, 0.4049, 0.201], ["In", "1a", 0.3926, 0.8074, 0.385], ["In", "1a", 0.602, 0.1951, 0.5753], ["In", "1a", 0.7985, 0.6151, 0.7836], ["Sn", "1a", 0.0499, 0.1037, 0.2897], ["Sb", "1a", 0.2497, 0.5044, 0.49], ["Sb", "1a", 0.4368, 0.9036, 0.6896], ["Sb", "1a", 0.8452, 0.704, 0.0877], ["Te", "1a", 0.642, 0.3071, 0.8876]], "relaxed_in": "r²SCAN+rVV10", "starting_structure": "a calculated one from the Materials Project"}, "values": {"net_doping_per_cm3": [1e+18, 1e+19, 1e+20, 1e+21], "seebeck_coefficient_microvolt_per_K": {"300 K": [335, 221, 77, 25], "600 K": [-39, 265, 142, 48], "900 K": [-65, 157, 189, 69]}, "seebeck_coefficient_with_scattering_by_density_of_states_microvolt_per_K": {"300 K": [-315, 95, 40, -2], "600 K": [-125, -220, 41, 0], "900 K": [-67, -138, -91, 4]}, "seebeck_coefficient_by_axis_microvolt_per_K": {"best conducting": {"300 K": [337, 212, 75, 26], "600 K": [-27, 264, 139, 49], "900 K": [-59, 165, 186, 70]}, "second": {"300 K": [335, 222, 77, 25], "600 K": [-40, 265, 143, 50], "900 K": [-65, 158, 191, 72]}, "third": {"300 K": [330, 234, 80, 23], "600 K": [-51, 266, 145, 44], "900 K": [-70, 148, 191, 64]}}, "conductivity_over_relaxation_time_1e18_per_ohm_m_s": {"300 K": [0.083, 0.74, 6.8, 47], "600 K": [0.41, 0.75, 6.5, 46], "900 K": [1.1, 1.0, 6.0, 43]}, "conductivity_over_relaxation_time_by_axis_1e18_per_ohm_m_s": {"best conducting": {"300 K": [0.1, 0.89, 7.5, 50], "600 K": [0.43, 0.85, 7.1, 49], "900 K": [1.2, 1.1, 6.6, 46]}, "second": {"300 K": [0.081, 0.73, 6.7, 48], "600 K": [0.41, 0.74, 6.4, 47], "900 K": [1.1, 1.0, 6.0, 44]}, "third": {"300 K": [0.066, 0.6, 6.2, 43], "600 K": [0.39, 0.66, 5.9, 41], "900 K": [1.1, 0.96, 5.5, 39]}}, "undoped_seebeck_coefficient_microvolt_per_K": {"300 K": -176, "600 K": -104, "900 K": -84}, "undoped_seebeck_coefficient_with_scattering_by_density_of_states_microvolt_per_K": {"300 K": -176, "600 K": -87, "900 K": -55}, "undoped_seebeck_coefficient_by_axis_microvolt_per_K": {"best conducting": {"300 K": -166, "600 K": -99, "900 K": -80}, "second": {"300 K": -180, "600 K": -104, "900 K": -85}, "third": {"300 K": -181, "600 K": -108, "900 K": -88}}, "undoped_conductivity_over_relaxation_time_1e18_per_ohm_m_s": {"300 K": 0.086, "600 K": 0.56, "900 K": 1.2}, "undoped_conductivity_over_relaxation_time_by_axis_1e18_per_ohm_m_s": {"best conducting": {"300 K": 0.088, "600 K": 0.58, "900 K": 1.3}, "second": {"300 K": 0.085, "600 K": 0.55, "900 K": 1.2}, "third": {"300 K": 0.084, "600 K": 0.55, "900 K": 1.2}}, "undoped_carriers_of_each_sign_per_cm3": {"300 K": 6.9e+16, "600 K": 6.2e+17, "900 K": 2e+18}, "fermi_level_below_the_valence_band_top_eV": {"300 K": [-0.05, 0.01, 0.14, 0.47], "600 K": [-0.16, -0.05, 0.12, 0.46], "900 K": [-0.24, -0.13, 0.08, 0.44]}, "conductivity_mass_in_electron_masses": {"300 K": [0.38, 0.38, 0.41, 0.6], "600 K": [0.4, 0.41, 0.44, 0.62], "900 K": [0.44, 0.44, 0.47, 0.65]}, "seebeck_mass_in_electron_masses": {"300 K": [0.53, 0.54, 0.57, 0.82], "600 K": [0.57, 0.57, 0.61, 0.81], "900 K": [0.61, 0.62, 0.65, 0.78]}, "highest_power_factor_over_relaxation_time_1e10_W_per_m_K2_s": {"300 K": 4.5, "600 K": 13, "900 K": 25}, "doping_at_that_power_factor_per_cm3": {"300 K": 4e+19, "600 K": 2e+20, "900 K": 3e+20}, "seebeck_coefficient_at_that_power_factor_microvolt_per_K": {"300 K": 132, "600 K": 110, "900 K": 120}, "gap_of_these_bands_eV": 0.12}, "ground_state": {"method": "r²SCAN+rVV10", "program": "dft", "energy_above_hull_meV_per_atom": 10, "magnetic_order": "none"}, "notes_on_the_results": {"notes": ["The bands are r²SCAN's, corrected by a fit to HSE06's own levels at 61 k-points. Near the edges the fit misses a point that is left out of it by about 14 meV, on average.", "The bands have a gap of 0.12 eV, against a gap of 0.02 eV in r²SCAN with spin–orbit coupling. A narrow gap or an overlap can change much with the method, and these results with it. HSE06 was made self-consistent on a thin k-mesh, which can widen a narrow gap by about 0.05 eV.", "Within 0.3 eV of their top, the valence bands have maxima at Γ (one valley) and at Γ (one valley, 0.02 eV lower).", "The undoped crystal's own electrons and holes change the coefficient by 10 μV/K or more up to 10¹⁸ per cm³ at 300 K, up to 10¹⁹ at 600 K and up to 10¹⁹ at 900 K, and the second set's often at heavier doping and lower temperature too. Those values, of which some even have their sign reversed, hang on the gap, and on giving electrons and holes the same relaxation time."]}, "run_times": {"this_property": ["r²SCAN single point, 2 runs (10 atoms): 16 s (36 k-points) and 2.7 min (288 k-points) on 4 vCPUs (Intel Xeon).", "r²SCAN single point with band energies, 3 runs (10 atoms, 150 k-points): from 38 s (bands at 7 k-points) to 1.9 min (bands at 324 k-points) on 4 vCPUs, summing to 3.5 min.", "r²SCAN+SOC single point with band energies, 9 runs (10 atoms, 175 k-points): from 56 s (bands at 4 k-points) to 3.1 min (bands at 109 k-points) on 16 vCPUs, summing to 20 min.", "Gaussian-process model of a hybrid's correction to the bands, 5 runs: 2 to 3 s each on 4 vCPUs, summing to 11 s.", "HSE06+SOC single point with band energies, 4 runs (10 atoms, 12 k-points, light settings): from 5.9 min (bands at 12 k-points) to 8.1 min (bands at 18 k-points) on 16 vCPUs, summing to 26 min.", "BoltzTraP2, band interpolation and Boltzmann transport (10 atoms, 8 bands, 487 irreducible k-points): 6 s on 4 vCPUs (AMD EPYC).", "BoltzTraP2, band interpolation and search for valleys (10 atoms, 8 bands, 487 irreducible k-points): 4 s on 4 vCPUs (AMD EPYC).", "Together these used 13 vCPU-hours."]}}